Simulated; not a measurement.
{"formula": "La4GeSbTe2", "space_group": "P2/m", "property": "Mössbauer parameters", "of": {"nucleus": "121Sb"}, "method": {"name": "r²SCAN+rVV10", "program": "dft", "known_error": "In our tests its isomer shifts missed 16 measured ones by 0.5 mm/s on average, and its quadrupole couplings missed 83 measured ones of various elements, three of them Sb's, by 10% in the median."}, "notes": ["The parameters are for atoms at rest. Velocities are for the γ ray of 37.13 keV. The coupling is eQVzz, for the ground level's tabulated quadrupole moment Q of −543 mb (Stone, IAEA, INDC(NDS)-0833, 2021).", "The isomer shift is against InSb, from the density at the nucleus by a straight line that is fitted to the measured shifts of 16 sites. In our tests that line put InSb itself at +0.47 mm/s, and not at zero. How well it ranks similar crystals hasn't been tested.", "Spin–orbit coupling is left out, which can move the gradients at and beside Sb and Te. In our tests it moved some heavy elements' by next to nothing, and Bi's in Bi₂Se₃ by over half."], "values": {"sites": {"Sb": {"isomer_shift_mm_per_s": 1.16, "quadrupole_coupling_mm_per_s": -0.91, "Vzz_1e21_V_per_m2": 2.07, "asymmetry": 0.61, "Vzz_axis": "at 53° to its shortest bond (to La)"}}}, "structure": {"cell": {"a": 7.888, "b": 4.538, "c": 7.914, "beta": 109.27}, "sites": [["La", "2m", 0.2447, 0, 0.7654], ["La", "2n", 0.2339, 0.5, 0.2294], ["Ge", "1a", 0, 0, 0], ["Sb", "1e", 0.5, 0.5, 0], ["Te", "1f", 0, 0.5, 0.5], ["Te", "1g", 0.5, 0, 0.5]], "relaxed_in": "r²SCAN+rVV10", "starting_structure": "a calculated one from the Alexandria database"}, "ground_state": {"method": "r²SCAN+rVV10", "program": "dft", "energy_above_hull_meV_per_atom": 5, "magnetic_order": "none"}, "notes_on_the_results": {"notes": ["By Löwdin's projections, Sb's valence shell holds 1.51 s and 3.89 p electrons, of which the p orbital along the axis of Vzz holds 1.31 electrons, and the two across it 1.29 each on average. These counts move charge from anions to cations, so they compare only between sites with like neighbours, and to about 0.03 electron. In our tests an imbalance of under 0.2 electron followed the gradient poorly. In a few test crystals an s electron was worth about −19 mm/s of shift, and a p electron +1."]}, "run_times": {"this_property": ["r²SCAN+rVV10 single point with electric field gradients, 2 runs (8 atoms): 24 s (686 k-points) and 42 s (1,458 k-points) on 16 vCPUs (AMD EPYC).", "r²SCAN+rVV10 single point (8 atoms, 336 k-points): 24 s on 16 vCPUs (AMD EPYC).", "Together these used 24 vCPU-minutes."]}}